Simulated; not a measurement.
{"formula": "Na4Al3Si3O12Cl", "space_group": "P-43n", "property": "phonon spectrum", "method": {"name": "harmonic phonons by finite displacements in r²SCAN", "program": "The DFT code for the forces and phonopy 4.13 for the interpolation, with our own scripts for the force constants and sums", "known_error": "In our tests of r²SCAN on insulators without moments, the highest optical frequency at Γ, without any longitudinal shift, was typically 1.3% from the measured one (91 crystals) and the entropy at 298 K 1.2% (62), with nine in ten within about 6 and 4%, but one soft polar mode was 30% too low."}, "notes": ["The force constants are from frozen waves at 4 distinct wavevectors, on a superlattice that is at least 17 Å across.", "The LO–TO splitting is from Born charges and ε∞ found by perturbation theory with r²SCAN.", "The sums over the modes are given whether or not the crystal survives to each temperature, and leave out anharmonicity and thermal expansion.", "An instability between the calculated wavevectors could be missed, as could a weak one to a uniform strain.", "The Debye temperature is that of a Debye spectrum with the same mean frequency, and can lie far from the usual one, which rests on the sound waves.", "The dispersion's lines are in the reciprocal axes of the conventional cell, and run from Γ up to the wave that doubles the primitive cell. A point with * is interpolated, which is least sure for the lowest branches, and can make a real mode imaginary. At ζ = 0 the longitudinal modes have their shift for that direction. Only the lowest and the highest modes are listed, and … stands for the rest.", "The remaining notes are on the crystal's structure and ground state.", "The gap in r²SCAN is typically 20 to 30% too narrow, by our tests."], "caution": "The crystal's structure or ground state is in some doubt; see the notes after the results.", "structure": {"cell": {"a": 8.867}, "sites": [["Na", "8e", 0.1771, 0.1771, 0.1771], ["Al", "6c", 0.25, 0.5, 0], ["Si", "6d", 0.25, 0, 0.5], ["O", "24i", 0.0641, 0.3612, 0.649], ["Cl", "2a", 0, 0, 0]], "relaxed_in": "r²SCAN", "starting_structure": "a measured one from the Crystallography Open Database"}, "values": {"has_imaginary_modes": false, "highest_frequency_cm-1": 1081, "optical_frequencies_at_gamma_cm-1": [79, 79, 79, 94, 94, 94, 96, 96, 96, 111, 111, 111, 117, 117, 117, 130, 130, 130, 145, 145, 156, 156, 156, 175, 175, 175, 175, 176, 176, 181, 181, 181, 189, 189, 189, 201, 201, 201, 201, 205, 205, 205, 222, 233, 233, 233, 238, 238, 240, 240, 240, 269, 269, 269, 271, 281, 281, 281, 294, 294, 297, 297, 297, 350, 350, 350, 357, 369, 369, 369, 407, 407, 407, 408, 408, 410, 410, 410, 431, 431, 431, 460, 460, 460, 469, 480, 480, 499, 499, 511, 571, 571, 571, 612, 612, 634, 634, 634, 675, 675, 675, 702, 718, 718, 718, 737, 737, 737, 738, 738, 738, 960, 970, 970, 970, 977, 977, 977, 983, 989, 989, 989, 991, 991, 991, 1012, 1012, 1023, 1023, 1023, 1060, 1060, 1080, 1080, 1080], "frequencies_at_zone_boundary_cm-1": {"M": [57, 62, 69, 69, 80, 80, 85, 89, 91, 91, 102, 102, 102, 105, 117, 120, 120, 120, 139, 140, 140, 153, 153, 155, 156, 164, 164, 165, 166, 173, 174, 175, 175, 181, 181, 181, 184, 184, 191, 192, 193, 193, 199, 204, 216, 216, 216, 226, 226, 231, 231, 252, 256, 256, 263, 274, 274, 275, 275, 284, 294, 296, 306, 321, 321, 332, 335, 342, 351, 355, 355, 363, 369, 370, 377, 377, 395, 395, 412, 430, 430, 442, 442, 444, 446, 484, 489, 492, 493, 493, 494, 503, 530, 530, 564, 576, 589, 618, 635, 635, 647, 674, 682, 689, 696, 696, 709, 716, 722, 722, 747, 747, 759, 759, 964, 968, 968, 968, 969, 977, 989, 989, 991, 991, 992, 992, 1002, 1002, 1013, 1013, 1021, 1022, 1056, 1067, 1071, 1078, 1080, 1080], "X": [67, 67, 68, 68, 84, 84, 97, 97, 99, 99, 105, 105, 107, 107, 108, 108, 110, 110, 119, 119, 134, 134, 144, 144, 160, 160, 167, 167, 173, 173, 178, 178, 184, 184, 191, 191, 191, 191, 192, 192, 195, 195, 206, 206, 212, 212, 224, 224, 233, 233, 237, 237, 250, 250, 272, 272, 277, 277, 289, 289, 295, 295, 298, 298, 309, 309, 342, 342, 344, 344, 365, 365, 373, 373, 395, 395, 418, 418, 418, 418, 434, 434, 435, 435, 458, 458, 476, 476, 491, 491, 505, 505, 514, 514, 586, 586, 618, 618, 623, 623, 659, 659, 678, 678, 709, 709, 710, 710, 741, 741, 742, 742, 743, 743, 965, 965, 969, 969, 977, 977, 989, 989, 990, 990, 991, 991, 998, 998, 1018, 1018, 1023, 1023, 1059, 1059, 1078, 1078, 1078, 1078], "R": [72, 72, 72, 72, 83, 83, 83, 83, 83, 83, 112, 112, 112, 112, 112, 112, 147, 147, 149, 149, 149, 149, 150, 150, 150, 150, 150, 150, 166, 166, 166, 166, 166, 166, 187, 187, 187, 187, 187, 187, 188, 188, 213, 213, 213, 213, 213, 213, 222, 222, 222, 222, 268, 268, 268, 268, 268, 268, 291, 291, 315, 315, 315, 315, 315, 315, 360, 360, 360, 360, 360, 360, 374, 374, 377, 377, 377, 377, 377, 377, 442, 442, 442, 442, 490, 490, 490, 490, 490, 490, 529, 529, 529, 529, 529, 529, 633, 633, 633, 633, 633, 633, 704, 704, 704, 704, 704, 704, 723, 723, 723, 723, 776, 776, 968, 968, 968, 968, 968, 968, 990, 990, 990, 990, 997, 997, 1011, 1011, 1011, 1011, 1011, 1011, 1072, 1072, 1072, 1072, 1072, 1072]}, "dispersion_cm-1": {"(ζ, 0, 0)": {"ζ = 0": [0, 0, 0, 79, 79, 79, 94, 94, 94, 96, 96, 102, 111, 111, 112, 117, 117, 117, 130, 130, 130, 145, 145, 156, 156, 156, 175, 175, 175, 175, 176, 176, "…", 1012, 1012, 1023, 1023, 1023, 1060, 1060, 1071, 1080, 1080, 1080], "ζ = 1/4*": [37, 37, 59, 79, 79, 79, 92, 92, 98, 99, 104, 104, 109, 110, 110, 114, 114, 114, 123, 123, 124, 147, 148, "…", 1059, 1060, 1074, 1079, 1079, 1080], "ζ = 1/2": [67, 67, 68, 68, 84, 84, 97, 97, 99, 99, 105, 105, 107, 107, 108, 108, 110, 110, 119, 119, 134, 134, 144, 144, 160, 160, 167, 167, 173, 173, "…", 1018, 1018, 1023, 1023, 1059, 1059, 1078, 1078, 1078, 1078]}, "(ζ, ζ, 0)": {"ζ = 0": [0, 0, 0, 79, 79, 79, 94, 94, 94, 96, 96, 102, 111, 111, 112, 117, 117, 117, 130, 130, 130, 145, 145, 156, 156, 156, 175, 175, 175, 175, 176, 176, "…", 1012, 1012, 1023, 1023, 1023, 1060, 1060, 1071, 1080, 1080, 1080], "ζ = 1/4*": [42, 48, 69, 81, 82, 87, 89, 90, 92, 98, 102, 105, 107, 108, 111, "…", 1058, 1064, 1071, 1079, 1079, 1081], "ζ = 1/2": [57, 62, 69, 69, 80, 80, 85, 89, 91, 91, 102, 102, 102, 105, 117, 120, 120, 120, 139, 140, 140, "…", 1056, 1067, 1071, 1078, 1080, 1080]}, "(ζ, ζ, ζ)": {"ζ = 0": [0, 0, 0, 79, 79, 79, 94, 94, 94, 96, 96, 102, 111, 111, 112, 117, 117, 117, 130, 130, 130, 145, 145, 156, 156, 156, 175, 175, 175, 175, 176, 176, "…", 1012, 1012, 1023, 1023, 1023, 1060, 1060, 1071, 1080, 1080, 1080], "ζ = 1/4*": [53, 53, 71, 71, 84, 84, 84, 92, 94, 94, 106, 106, 106, 111, 111, 112, 117, 125, 125, 127, 129, 148, 148, 161, 161, "…", 1021, 1064, 1064, 1069, 1077, 1077, 1080], "ζ = 1/2": [72, 72, 72, 72, 83, 83, 83, 83, 83, 83, 112, 112, 112, 112, 112, 112, 147, 147, 149, 149, 149, 149, 150, 150, 150, 150, 150, 150, 166, 166, 166, 166, 166, 166, 187, 187, 187, 187, 187, 187, 188, 188, 213, 213, 213, 213, 213, 213, 222, 222, 222, 222, 268, 268, 268, 268, 268, 268, 291, 291, 315, 315, 315, 315, 315, 315, 360, 360, 360, 360, 360, 360, "…", 968, 968, 968, 968, 968, 968, 990, 990, 990, 990, 997, 997, 1011, 1011, 1011, 1011, 1011, 1011, 1072, 1072, 1072, 1072, 1072, 1072]}}, "density_of_states": {"bin_width_cm-1": 100, "percent_of_modes": [7, 23, 14, 11, 10, 4, 6, 7, 0, 9, 8]}, "mean_frequency_cm-1": 448, "mean_frequency_by_element_cm-1": {"Na": 178, "Al": 497, "Si": 603, "O": 513, "Cl": 122}, "debye_temperature_of_the_mean_frequency_K": 859, "widest_gap_cm-1": 184, "branch_groups": [{"branches": 114, "range_cm-1": [0, 776], "kinetic_energy_percent": {"O": 48, "Na": 21, "Al": 15, "Si": 11}}, {"branches": 18, "range_cm-1": [960, 1023], "kinetic_energy_percent": {"O": 76, "Si": 19}}, {"branches": 6, "range_cm-1": [1056, 1081], "kinetic_energy_percent": {"O": 69, "Si": 29}}], "zero_point_energy_meV_per_atom": 83.2, "vibrational_free_energy_meV_per_atom": {"50 K": 83, "100 K": 82, "200 K": 73, "298 K": 57, "600 K": -23, "1000 K": -181}, "vibrational_entropy_J_per_K_mol_atoms": {"50 K": 1.2, "100 K": 4.8, "200 K": 12.0, "298 K": 18.1, "600 K": 32.0, "1000 K": 43.7}, "isochoric_heat_capacity_J_per_K_mol_atoms": {"50 K": 2.9, "100 K": 7.6, "200 K": 13.5, "298 K": 17.1, "600 K": 22.0, "1000 K": 23.7}, "isochoric_specific_heat_at_298_K_J_per_g_K": 0.811, "mean_on_site_force_constant_N_per_m": {"Na": 49, "Al": 490, "Si": 776, "O": 348, "Cl": 36}, "rms_displacement_along_one_axis_at_298_K_Å": {"Na": 0.128, "Al": 0.079, "Si": 0.076, "O": 0.102, "Cl": 0.146}, "rms_displacement_along_one_axis_at_0_K_Å": {"Na": 0.069, "Al": 0.045, "Si": 0.042, "O": 0.06, "Cl": 0.067}}, "measured": ["Measured: heat capacity 806.87 J/(mol K) for Na8Al6Si6O24Cl2 (sodalite, 298.15 K).", "Measured: standard entropy 848.07 J/(mol K) for Na8Al6Si6O24Cl2, or 18.436 J/(K·mol of atoms) (sodalite, 298.15 K).", "Measured: standard entropy 848.07 J/(mol K) for Na8Al6Si6O24Cl2 (sodalite, 298.15 K)."], "ground_state": {"method": "r²SCAN", "program": "dft", "energy_above_hull_meV_per_atom": 0, "magnetic_order": "none"}, "notes_on_the_results": {"notes": ["The optical frequencies at Γ are without the shift of the longitudinal modes, which takes none above the highest.", "The zone's boundary is listed only where a wave doubles the cell. The softest mode there has 31% of its kinetic energy on O, 28% on Cl, 24% on Na and 10% on Si. Cl moves furthest.", "The remaining notes are on the crystal's structure and ground state.", "Learned potentials relaxed some other structures of this formula and put them higher, and DFT didn't calculate them, so one may still be lower."]}, "run_times": {"this_property": ["r²SCAN single point (46 atoms, 16 k-points): 32 s on 4 vCPUs (AMD EPYC).", "r²SCAN single point, 56 runs: from 11 s (46 atoms, 16 k-points) to 30 s (92 atoms, 8 k-points) on 16 vCPUs (AMD EPYC), summing to 20 min.", "r²SCAN DFPT permittivity and Born charges with their ground state (46 atoms, 3×3×3 k-mesh, further k-points of its own for the field's response): 26 s on 16 vCPUs (AMD EPYC).", "phonopy, phonon spectrum and thermal properties from given force constants (46 atoms): 6 s on 4 vCPUs (AMD EPYC).", "phonopy, phonon density of states from given force constants (46 atoms): 3 s on 4 vCPUs (AMD EPYC).", "phonopy, phonon dispersion from given force constants (46 atoms): 3 s on 4 vCPUs (AMD EPYC).", "Together these used 5.5 vCPU-hours."]}}